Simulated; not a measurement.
{"formula": "LiSb3O8", "space_group": "P2_1/c", "property": "effective masses", "method": {"name": "r²SCAN without spin–orbit coupling or phonons, as the bare bands' conductivity masses, averaged over each edge's carriers at 300 K", "program": "The DFT code and BoltzTraP2 26.3.1", "known_error": "In our tests against HSE06 with spin–orbit coupling, r²SCAN's mean masses were 8% off for the electrons of 12 semiconductors and 13% off for the holes of nine, which were mostly too light."}, "notes": ["A carrier's mass is the harmonic mean over directions.", "The distance to the next band is the least at one k-point, among the states within 0.1 eV of the edge.", "The remaining notes are on the crystal's structure and ground state.", "The gap in r²SCAN is typically 20 to 30% too narrow, by our tests."], "structure": {"cell": {"a": 5.624, "b": 4.721, "c": 10.3, "beta": 96.45}, "sites": [["Li", "2a", 0, 0, 0], ["Sb", "2d", 0.5, 0, 0.5], ["Sb", "4e", 0.2367, 0.0211, 0.7513], ["O", "4e", 0.0139, 0.1903, 0.1764], ["O", "4e", 0.2352, 0.6687, 0.0815], ["O", "4e", 0.2825, 0.2063, 0.9205], ["O", "4e", 0.4785, 0.7176, 0.8259]], "relaxed_in": "r²SCAN", "starting_structure": "a measured one from the Crystallography Open Database"}, "values": {"electron_mass_mₑ": 0.35, "electron_masses_by_direction_mₑ": {"along [10−1]": 0.32, "at 29° from the normal to the bc plane": 0.36, "along b": 0.4}, "electron_density_of_states_mass_mₑ": 0.35, "effective_density_of_conduction_states_at_300_K_per_cm3": 5.1e+18, "conduction_bottom_at": "Γ", "distance_to_the_next_conduction_band_eV": 1.77, "hole_mass_mₑ": 1.7, "hole_masses_by_direction_mₑ": {"at 18° from c": 2.1, "across that direction": 1.6}, "hole_density_of_states_mass_mₑ": 1.7, "effective_density_of_valence_states_at_300_K_per_cm3": 5.4e+19, "valence_top_at": "Γ", "distance_to_the_next_valence_band_eV": 0.18}, "ground_state": {"method": "r²SCAN", "program": "dft", "energy_above_hull_meV_per_atom": 0, "magnetic_order": "none"}, "run_times": {"this_property": ["r²SCAN single point with band energies, 6 runs (24 atoms, 36 k-points): from 10 s (bands at 64 k-points) to 23 s (bands at 320 k-points) on 16 vCPUs (AMD EPYC), summing to 95 s.", "BoltzTraP2, band interpolation and Boltzmann transport (24 atoms, 4 bands, 438 irreducible k-points): 16 s on 4 vCPUs (AMD EPYC).", "Together these used 26 vCPU-minutes."]}}